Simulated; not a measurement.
{"formula": "Cs5S2F", "space_group": "C2/c", "property": "spin–orbit splittings at the band edges", "method": {"name": "r²SCAN with spin–orbit coupling", "program": "dft", "known_error": "In our tests on 11 semiconductors with no atom heavier than tellurium, r²SCAN's split-off energies were typically 5% under the measured ones (in Carrier and Wei, arXiv:cond-mat/0403409), while its gaps are usually too narrow, and its spin splittings have had only one test against measurement (Sakano et al., arXiv:1205.3005)."}, "notes": ["The bands, and so the gap, were made self-consistent with spin–orbit coupling, with no atom moved.", "The crystal has an inversion, which with time reversal keeps every level twofold, so no band's spins are split.", "The remaining notes are on the crystal's structure and ground state.", "The gap in r²SCAN+rVV10 is typically 20 to 30% too narrow, by our tests."], "values": {"r²SCAN_gap_without_the_coupling_eV": 2.83, "r²SCAN_gap_with_the_coupling_eV": 2.83, "valence_top_at": "Γ", "conduction_bottom_at": "Γ", "valence_spin_splitting_meV": 0, "valence_spin_splitting_coefficient_α_eV_Å": 0, "conduction_spin_splitting_meV": 0, "conduction_spin_splitting_coefficient_α_eV_Å": 0}, "structure": {"cell": {"a": 17.999, "b": 8.202, "c": 7.936, "beta": 92.74}, "sites": [["Cs", "4e", 0, 0.0276, 0.25], ["Cs", "8f", 0.091, 0.3529, 0.9631], ["Cs", "8f", 0.2284, 0.0447, 0.2937], ["S", "8f", 0.106, 0.2457, 0.5364], ["F", "4c", 0.25, 0.25, 0]], "relaxed_in": "r²SCAN+rVV10", "starting_structure": "a calculated one from the Alexandria database"}, "ground_state": {"method": "r²SCAN+rVV10", "program": "dft", "energy_above_hull_meV_per_atom": 11, "magnetic_order": "none"}, "notes_on_the_results": {"notes": ["Without the coupling, neither edge is a threefold level that lies clear of the other bands, so no split-off energy is given."]}, "run_times": {"this_property": ["r²SCAN single point (16 atoms, 18 k-points): 12 s on 4 vCPUs (Intel Xeon).", "r²SCAN single point (16 atoms, 70 k-points): 11 s on 16 vCPUs (Intel Xeon).", "r²SCAN single point with band energies (16 atoms, 18 k-points, bands at 58 k-points): 12 s on 16 vCPUs (Intel Xeon).", "r²SCAN single point with band energies (16 atoms, 18 k-points, bands at 5 k-points): 18 s on 4 vCPUs (Intel Xeon).", "r²SCAN+SOC single point with band energies (16 atoms, 18 k-points, with a search for the band edges over many further k-points): 15 s on 16 vCPUs (Intel Xeon).", "Together these used 12 vCPU-minutes."]}}